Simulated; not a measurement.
{"formula": "Ag3MoCl7", "space_group": "Cm", "property": "electric field gradients and quadrupole couplings", "method": {"name": "r²SCAN+U+rVV10 (U = 2.7 eV on Mo)", "program": "dft", "known_error": "In our tests on 74 crystals, none a known magnet or with a U, 83 quadrupole couplings lay typically 10% from the measured ones, but small ones can be far off, and in four salts with nearly degenerate d orbitals Fe's Mössbauer splittings were mostly 1.6 to 3 times too large."}, "notes": ["The gradients are for atoms at rest. Vzz is the tensor's principal value of largest size. A coupling is the size of eQVzz/h, for the isotope's tabulated quadrupole moment Q (Stone, IAEA, INDC(NDS)-0833, 2021). A site's number counts its element's sites in the structure's order.", "The gradients are those of the magnetic state, whose order, uneven filling of the orbitals or slight distortion can give a site a gradient or an asymmetry that the structure's symmetry forbids. Where it makes a site's atoms differ, the largest is given. An NQR line leaves out the hyperfine field of that order, which would split it.", "The remaining notes are on the crystal's structure and ground state.", "r²SCAN+U+rVV10 can choose the wrong magnetic order, or give one to a crystal that really has none."], "caution": "Some of these results are doubtful; see the notes after them.", "structure": {"cell": {"a": 12.163, "b": 7.193, "c": 7.602, "beta": 123.52}, "sites": [["Ag", "2a", 0, 0, 0], ["Ag", "4b", 0.042, 0.2685, 0.4595], ["Mo", "2a", 0.645, 0, -0.0173], ["Cl", "2a", 0.1449, 0, 0.391], ["Cl", "2a", 0.5345, 0, 0.1693], ["Cl", "2a", 0.7361, 0, 0.7607], ["Cl", "4b", -0.0169, 0.2684, 0.7439], ["Cl", "4b", 0.2866, 0.2565, 0.1839]], "relaxed_in": "r²SCAN+U+rVV10 (U = 2.7 eV on Mo)", "starting_structure": "a calculated one from the Alexandria database"}, "values": {"sites": {"Ag1": {"Vzz_1e21_V_per_m2": -8.63, "asymmetry": 0.12}, "Ag2": {"Vzz_1e21_V_per_m2": -5.48, "asymmetry": 0.28}, "Mo": {"Vzz_1e21_V_per_m2": -7.34, "asymmetry": 0.69, "isotope": "95Mo", "quadrupole_coupling_size_MHz": 3.9, "highest_NQR_line_MHz": 1.09}, "Cl1": {"Vzz_1e21_V_per_m2": 2.57, "asymmetry": 0.77, "Vzz_axis": "at 18° to its shortest bond (to Ag)", "isotope": "35Cl", "quadrupole_coupling_size_MHz": 5.08, "highest_NQR_line_MHz": 2.78}, "Cl2": {"Vzz_1e21_V_per_m2": 14.5, "asymmetry": 0.25, "Vzz_axis": "towards a neighbouring Mo", "isotope": "35Cl", "quadrupole_coupling_size_MHz": 28.7, "highest_NQR_line_MHz": 14.5}, "Cl3": {"Vzz_1e21_V_per_m2": -8.71, "asymmetry": 0.61, "Vzz_axis": "along b", "isotope": "35Cl", "quadrupole_coupling_size_MHz": 17.2, "highest_NQR_line_MHz": 9.12}, "Cl4": {"Vzz_1e21_V_per_m2": -8.92, "asymmetry": 0.7, "Vzz_axis": "at 82° to its shortest bond (to Mo)", "isotope": "35Cl", "quadrupole_coupling_size_MHz": 17.6, "highest_NQR_line_MHz": 9.51}, "Cl5": {"Vzz_1e21_V_per_m2": -12.9, "asymmetry": 0.94, "Vzz_axis": "at 88° to its shortest bond (to Mo)", "isotope": "35Cl", "quadrupole_coupling_size_MHz": 25.6, "highest_NQR_line_MHz": 14.5}}}, "ground_state": {"method": "r²SCAN+U+rVV10", "program": "dft", "energy_above_hull_meV_per_atom": 84, "magnetic_order": "ferromagnetic"}, "notes_on_the_results": {"notes": ["By Löwdin's projections, Cl2's p orbital along the axis of Vzz holds 1.68 electrons, and the two across it 1.91 each on average; Cl4's p orbital along the axis of Vzz holds 1.90 electrons, and the two across it 1.78 each on average; Cl5's p orbital along the axis of Vzz holds 1.93 electrons, and the two across it 1.73 each on average. These counts move charge from anions to cations, so they compare only between sites with like neighbours, and to about 0.03 electron. In our tests such counts followed large changes of a gradient, but not always those of about 10%.", "Where the asymmetry is near 1, Vzz's sign and axis say little.", "The remaining notes are on the crystal's structure and ground state.", "The crystal's relaxation moved far from the starting structure.", "The electrons with a U may settle in several states, and this is the lowest that a search found in this cell.", "The gap in r²SCAN+U+rVV10 may be too narrow, but a U on Mo or W can also open a gap in a crystal that is really a metal."]}, "run_times": {"this_property": ["r²SCAN+U+rVV10 single point with electric field gradients (11 atoms, 192 k-points, spin-polarised): 71 s on 16 vCPUs (Intel Xeon).", "r²SCAN+U+rVV10 single point (11 atoms, 192 k-points, spin-polarised): 87 s on 16 vCPUs (Intel Xeon).", "Together these used 42 vCPU-minutes."]}}